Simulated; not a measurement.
{"formula": "Sr5Bi2O2", "space_group": "P4/mmm", "property": "pair of antisites", "of": {"defect": "Bi and Sr on each other's sites", "charge": 0}, "method": {"name": "r²SCAN+rVV10 supercell, relaxed in a fixed cell", "program": "dft", "known_error": "It wasn't checked against measurement; in our tests larger cells changed it by up to 0.52 eV, and may change it by more where the two atoms aren't neighbours or leave their sites."}, "notes": ["Two nearby atoms of unlike elements, from among Bi and Sr, were exchanged in a supercell of 72 atoms that repeats every 14.2 Å, and all atoms were relaxed in the fixed cell.", "Only the neutral defect was calculated, though in a crystal with a gap a charged one may cost less.", "An element's sites are numbered in the order in which the structure lists them.", "The values leave out spin–orbit coupling.", "The remaining notes are on the crystal's structure and ground state.", "The ground state's two gaps alone don't show whether spin–orbit coupling has inverted the bands.", "Without spin–orbit coupling, the gap in r²SCAN+rVV10 of a compound of Pb, Bi or Po can be far wider than the real one, as it is in PbTe and Bi₂Te₃.", "With spin–orbit coupling a gap in r²SCAN+rVV10 is usually too narrow, unless the bands are inverted, so it needn't be nearer the real one than the gap without."], "structure": {"cell": {"a": 5.063, "c": 10.015}, "sites": [["Sr", "1a", 0, 0, 0], ["Sr", "4i", 0, 0.5, 0.2794], ["Bi", "1c", 0.5, 0.5, 0], ["Bi", "1d", 0.5, 0.5, 0.5], ["O", "2g", 0, 0, 0.2404]], "relaxed_in": "r²SCAN+rVV10", "starting_structure": "a calculated one from the Alexandria database"}, "values": {"energy_to_exchange_two_nearby_atoms_eV": 6.82}, "ground_state": {"method": "r²SCAN+rVV10", "program": "dft", "energy_above_hull_meV_per_atom": 61, "magnetic_order": "none"}, "notes_on_the_results": {"notes": ["The cheapest pair that stays exchanged is Bi1–Sr2 (6.31 Å), whose exchange takes 6.82 eV.", "The mean distance to the atoms that were nearest to each site goes from 3.71 to 3.86 Å with Sr on Bi1's site (12 Sr, which end at 3.57 to 4.17 Å) and from 2.56 to 4.08 Å with Bi on Sr2's site (2 O, which end at 4.00 to 4.17 Å). Those atoms are each site's nearest before the swap, and needn't be so afterwards. The distances that shorten by 0.4 Å or more, to under 3.6 Å, are 1 O–Sr from 4.31 to 2.25 Å, 1 O–Sr from 4.31 to 2.36 Å and 1 Bi–Sr from 4.42 to 3.21 Å. In all, 1 Bi, 1 Sr and 2 O move by 0.9 to 2.1 Å.", "The crystal's gap in r²SCAN+rVV10 is 0.96 eV, and the swap leaves 2.0 electrons in it, about 0.6 eV above the valence band. Further filled levels lie up to about 0.2 eV above the valence band.", "A learned potential (PET-OMat) gave DFT its first guesses, and found no other low minimum by pushing the atoms around this pair, leaving aside any in which it goes back. Also relaxed: Bi1–Sr1 (3.58 Å), 2.00 eV higher. Bi1–Sr2 (3.77 Å) and Bi2–Sr2 (3.36 Å) don't count, since on relaxing one of the two atoms goes back to its own site. But the exchange of Bi1–Sr2 (3.77 Å) then leaves another defect, with an atom of Sr 1.8 Å from the nearest Sr site. That takes only about 4.6 eV, on the relaxation's k-points and with no further check, so the crystal may disorder more easily than its swap suggests. Further pairs were relaxed only with that potential, which can't rule out Bi2–Sr2 (6.08 Å) and Bi2–Sr1 (6.16 Å)."]}, "run_times": {"this_property": ["The learned potential PET-OMat, relaxations of a supercell with an antisite pair, 2 runs (72 atoms): 55 s (4 defect positions) and 70 s (2 defect positions) on 16 vCPUs (AMD EPYC).", "r²SCAN+rVV10 relaxation in a fixed cell, 8 runs (72 atoms, 2×2×2 k-mesh): from 47 s (5 steps) to 6.5 min (spin-polarised, 4 steps) on 16 vCPUs, summing to 24 min.", "r²SCAN+rVV10 single point, 10 runs (72 atoms, spin-polarised): from 51 s (2×2×2 k-mesh) to 6.8 min (3×3×3 k-mesh) on 16 vCPUs, summing to 25 min.", "r²SCAN+rVV10 single point, 2 runs (9 atoms): 5 s (64 k-points) and 8 s (216 k-points) on 4 vCPUs (AMD EPYC).", "Together these used 14 vCPU-hours.", "Its runs, timed or not, include those on the perfect crystal."]}}